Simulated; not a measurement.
{"formula": "Lu6FeSb2", "space_group": "P-62m", "property": "optical response and colour of a metal", "method": {"name": "r²SCAN", "program": "dft", "known_error": "In our tests on 21 metals, its reflectance near 633 nm missed the measured one by 4 percentage points in the median, but by 19 to 28 in copper, TiN and AuAl₂, and in an earlier test by 38 in VN."}, "notes": ["The spectrum is that of independent particles, without local fields or spin–orbit coupling. The free electrons' damping isn't calculated, but taken as 0.1 eV. The transitions between bands are smeared by 0.1 eV, and their lifetimes, which would smooth peaks and dips, are left out.", "A reflectance is a flat surface's at normal incidence, and the colour is that of its mirror reflection in daylight. They and ε are means over polarisations. The film is free-standing and has that mean ε, and the sunlight is AM1.5G. The sphere is far smaller than the wavelength, and a value for a range is a mean over photon energy. The dip is the lowest clear local minimum from 390 to 750 nm, and its place is only rough.", "These are the figures of the magnetic order that is given, and can change much with that order. The plasma energy and colour can be far off if the moments are false.", "The lowest plasmon is taken as the first energy at which ε₁ rises through zero with an ε₂ under 2, or under 5 if that zero is sharp. The strongest peak of energy loss can lie far higher. Over 8 eV ε₁ often grazes zero, so the plasmon can be many eV wide, and another zero could have counted. Its energy hasn't been tested against measurement.", "The remaining notes are on the crystal's structure and ground state.", "r²SCAN can give a metal moments that are too large, or that the real one lacks, and can choose the wrong order."], "structure": {"cell": {"a": 7.979, "c": 4.09}, "sites": [["Lu", "3f", 0.3934, 0, 0], ["Lu", "3g", 0.7625, 0, 0.5], ["Fe", "1a", 0, 0, 0], ["Sb", "2d", "1/3", "2/3", 0.5]], "relaxed_in": "r²SCAN", "starting_structure": "a measured one from the Crystallography Open Database"}, "values": {"unscreened_plasma_energy_of_free_electrons_eV": 1.98, "least_unscreened_plasma_energy_over_polarisations_eV": 1.9, "polarisation_of_plasmon_and_onset": "along c", "lowest_plasmon_eV": 14.87, "interband_onset_eV": null, "reflectance_percent": {"450 nm": 41, "550 nm": 42, "633 nm": 43, "650 nm": 44}, "permittivity_at_633_nm": {"ε1": 2.7, "ε2": 13}, "dip_in_reflectance": {"wavelength_nm": 420, "reflectance_percent": 40}, "interband_ε2": {"0.5 eV": 42, "0.75 eV": 32, "1 eV": 27, "1.25 eV": 24, "1.5 eV": 22, "2 eV": 13, "3 eV": 12, "5 eV": 8.7}, "colour_CIELAB": {"L*": 71, "a*": 2, "b*": 1, "C*": 2}, "sunlight_absorbed_by_an_opaque_piece_percent": 51, "daylight_through_a_10_nm_film_percent": 35, "width_of_hyperbolic_range_eV": 0.0, "absorption_of_a_small_sphere_in_water_um2_per_um3": {"400 to 700 nm": 16, "700 to 1350 nm": 6.1}, "mean_interband_ε2_from_800_to_2500_nm": 28}, "ground_state": {"method": "r²SCAN", "program": "dft", "energy_above_hull_meV_per_atom": 0, "magnetic_order": "ferromagnetic"}, "notes_on_the_results": {"notes": ["The free electrons' plasma energy is 1.98 eV (1.9 across c and 2.2 along c). The plasmon is given for light polarised along c, where the crystal conducts best. That polarisation's ε₁ first rises through zero at 0.52 eV, but with an ε₂ of 26 that is too damped to count as a plasmon. The lowest zero that is sharp, or has little loss, is the plasmon at 14.87 eV.", "Up to 8 eV, the mean ε₂ of the transitions between bands has a local peak of 11 at 4.7 eV. For light polarised along c, the ε₂ of the transitions between bands is already over 1 at 0.3 eV, the lowest energy that is looked at, so no onset is given. A clear window, in which it stays under 1 just above the plasmon, is looked for only where the plasmon lies under 5 eV.", "At 633 nm, depending on the polarisation, it reflects 46% across c and 36% along c, a contrast of 10 points.", "Between 0.5 and 5 eV, a small sphere of it in water absorbs with its most prominent peak at 4.16 eV, where its cross-section for each volume is 44 μm² per μm³ and ε is 0.09 + 8.6i for the polarisation that absorbs most. By 5 eV that cross-section has risen further, to 58. The sphere's plasmon needs ε₁ near −3.5 and a small ε₂.", "From 3.78 eV to 4.14 eV, ε₁ is negative for one polarisation and positive for another, and that is the widest of several such stretches. But to count as hyperbolic it has to be larger in size than ε₂ in both, and no such range is 0.05 eV wide. Within that stretch it comes nearest at 3.94 eV, where ε is 0.41 + 8.9i across c and −0.45 + 10i along c."]}, "run_times": {"this_property": ["r²SCAN single point with independent-particle optics (9 atoms, 576 k-points, 98 empty bands, spin-polarised): 58 min on 16 vCPUs (AMD EPYC)."]}}